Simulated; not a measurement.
{"formula": "FeRh5In4", "space_group": "P4/mmm", "property": "magnetocrystalline anisotropy and orbital moments", "method": {"name": "r²SCAN with spin–orbit coupling, in the projected form, by second variation, summed by tetrahedra", "program": "dft", "known_error": "On 20 ferromagnetic metals in our tests, given their measured structures and orders, it had the measured easy direction for 16 and the anisotropy constant within a factor of two for 10, but another order can reverse its sign. r²SCAN has no unique form for spins that can tilt. On 60 random magnets with small cells, in the DFT code but with smearing, older PAW data and coarser k-meshes, the spin–orbit part in its multicollinear form, which we trust less, differed from the projected form's by a median of 21%, and had the other sign for 6. In the projected form, second variation came within 10% of self-consistent runs for 56 of the 58 of those that had both."}, "notes": ["In the calculated order, spins are parallel out to 15.83 Å, and opposed in all of the Fe–Fe pairs at 16.43 Å and in half at 16.72 Å. The real crystal's pattern can be another.", "The anisotropy is for 0 K, and includes the dipolar energy. We haven't tested the orbital moments against measurements.", "An element's sites are numbered as they come in the structure.", "The remaining notes are on the crystal's structure and ground state.", "r²SCAN puts the magnetic metals Cr, Fe and Co too low in energy beside many of their compounds, so one that has been made can seem unstable, most of all where that element is among its competing phases.", "r²SCAN can give a metal moments that are too large, or that the real one lacks, and can choose the wrong order."], "structure": {"cell": {"a": 3.105, "c": 16.433}, "sites": [["Fe", "1a", 0, 0, 0], ["Rh", "1d", 0.5, 0.5, 0.5], ["Rh", "2h", 0.5, 0.5, 0.0864], ["Rh", "2h", 0.5, 0.5, 0.2929], ["In", "2g", 0, 0, 0.1909], ["In", "2g", 0, 0, 0.3968]], "relaxed_in": "r²SCAN", "starting_structure": "a calculated one from the Alexandria database"}, "values": {"anisotropy_constant_MJ_per_m3": 0.17, "anisotropy_energy_meV_per_magnetic_atom": 0.16, "easy_axis": "c", "direction_is_clear_of_the_k_point_error": true, "orbital_moments_μB": {"spins along c": {"Fe": 0.063, "Rh2": 0.044, "Rh3": 0.002}, "spins along a": {"Fe": 0.053, "Rh2": 0.039, "Rh3": 0.002}}}, "ground_state": {"method": "r²SCAN", "program": "dft", "energy_above_hull_meV_per_atom": 5, "magnetic_order": "antiferromagnetic"}, "notes_on_the_results": {"notes": ["Spin–orbit coupling is added to the collinear state by second variation. In r²SCAN the spin moments within atomic spheres are Fe ±3.48, Rh2 ±0.62, Rh3 ±0.03 μB. The magnetic atoms are taken to be those of Fe.", "The easy axis is c. Spins at right angles to it, along a, cost 0.164 meV per magnetic atom more, so K = 0.166 MJ/m³, to within about 0.018 from the k-points and how they are summed.", "In meV per magnetic atom, the energy along a less that along c is made of +0.326 from spin–orbit coupling in second variation with smearing, +0.035 from removing the smearing and −0.197 from the dipolar fields between the atoms (without a sample's shape). Half the change in each element's spin–orbit energy is Fe +0.275, Rh −0.103, In +0.131. That splits what two elements cause together equally between them, and would add up to the first part if second order were exact.", "Orbital moments are means over a site's atoms, projected on orthogonalised (Löwdin) atomic orbitals, in second variation, and positive where parallel to the atom's spin.", "The dipolar part is summed over the spin density of the run without spin–orbit coupling. It leaves out each atom's field on itself, taking an atom to be all the points that lie nearest to it. With touching spheres as the atoms, it would be −0.196 meV per magnetic atom, in place of −0.197.", "In its projected form, r²SCAN sees the spin density only along the direction that is being tested, so a tilt of the spins away from that direction has no exchange field.", "The finest k-mesh has 1,296 points. The directions' energies are summed on it by tetrahedra, which have no smearing but converge more slowly with the k-mesh. The density, the spin and orbital moments and the elements' shares have a Gaussian smearing of 0.1 eV. The PAW data and the cutoff, of 561 eV, are the defaults of the DFT code."]}, "run_times": {"this_property": ["r²SCAN single point (20 atoms, 162 k-points, spin-polarised): 68 s on 8 vCPUs (Intel Xeon).", "NumPy and SciPy, dipolar sum over the spin density: 20 s on 8 vCPUs (Intel Xeon).", "r²SCAN single point with force-theorem magnetic anisotropy, continued from the converged state, 2 runs (20 atoms, 162 k-points, spin-polarised): 4.1 min and 13 min (1,296-point k-mesh for the non-self-consistent bands) on 8 vCPUs (Intel Xeon).", "Together these used 2.4 vCPU-hours."]}}